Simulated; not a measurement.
{"material": "P-3m1 PtSe₂(0001) on Pm-3m ZrIr₃(111)", "family": "joints between two conductors", "design": {"substrate": "ZrIr3", "film": "PtSe2", "fit": 1}, "method": "One abrupt interface between two stoichiometric slabs in vacuum, at 0 K, with the film strained to the substrate. Indices are on the axes of each space group's standard setting. Each crystal was relaxed beforehand in r²SCAN+rVV10 in VASP. The learned potential PET-MAD ranked its faces and endings, and with D3 chose the arrangement, and but for magnetic metals and some other magnets set the film's thinning and inner displacements and each slab's far face, which DFT holds as they are. r²SCAN+rVV10 in our DFT code (PAW, 480 eV, dipole correction) relaxed up to 6 Å on each side of the interface, and the same atoms of each slab alone, for up to three pairs of endings. The values are those of the pair with the highest work of separation less the cost of its two cuts, which is the potential's less what the bare slabs gain in DFT.", "check_against_measurements": {"summary": "The works were compared with published values for 30 pairs. The 6 pairs of solid elements, whose values rest on estimated surface energies, were 0.27 J/m² off (root mean square), but the 24 of a metal on a carbide, nitride or boride, mostly measured as liquid drops and then raised by 28% (the median by which the solid metals' calculated surface energies exceed their liquids' measured surface tensions), were 1.3 J/m² too high on average, and their differences hardly beat predicting none (1.15 against 1.26 J/m²). The work functions of 41 faces, nearly all of elements, were 0.31 eV off, and 0.11 eV too low on average. Works between other compounds, and the distance, are unchecked. About a fifth of the library was added after this comparison: most of its magnets, ordered alloys and semimetals, every crystal of over 24 atoms, and those with Pr, Nd or a noble gas.", "properties": {"work of separation": {"bar": "missed, with an error in a change of 1.18 J/m², against a bar of 0.45 and 1.44 for predicting no change", "least_change_taken_as_resolved": "1.45 J/m²"}, "contact potential": {"bar": "missed, with an error in a change of 0.41 eV, against a bar of 0.30 and 0.82 for predicting no change", "least_change_taken_as_resolved": "0.45 eV"}}}, "warnings": ["Nothing tests how far the two crystals would react in time, or whether this interface could be grown. Other faces, endings or oxygen contents can give very different values."], "caution": "Some of these results are doubtful; see the notes after them.", "substrate": {"formula": "ZrIr3", "space_group": "Pm-3m", "lattice_lengths_A": [3.943, 3.943, 3.943], "face": "(111)", "cells_in_the_ending": 1, "outer_planes_before_relaxing": "ZrIr₃, ZrIr₃ at 2.3 Å", "on_the_relaxed_bare_face": "each element's outermost atom lies at a depth of 0.0 Å for Zr and 0.1 Å for Ir", "bare_work_function_eV": 4.81}, "film": {"formula": "PtSe2", "space_group": "P-3m1", "lattice_lengths_A": [3.73, 3.73, 5.346], "face": "(0001)", "cells_in_the_ending": 1, "outer_planes_before_relaxing": "Se, Pt at 1.3 Å, Se at 2.6 Å", "on_the_relaxed_bare_face": "each element's outermost atom lies at a depth of 0.0 Å for Se and 1.4 Å for Pt", "note": "The lattice lengths are the unstrained crystal's, and the bare levels the strained film's.", "bare_work_function_eV": 4.94}, "fit": "7 cells of PtSe₂(0001) on 3 of ZrIr₃(111), with [5-4-10] along [1-21], in 80.8 Å² and 135 atoms; the film is strained by −2.1% and −2.1% in the plane and +3.6% along its normal", "values": {"work_of_separation_J_per_m2": 1.85, "shortest_distance_across_A": 2.43, "contact_potential_eV": 0.14}, "standard_errors": {"contact_potential_eV": 0.26}, "definitions": {"work_of_separation_J_per_m2": "The energy to part the interface into two relaxed slabs, with the film still strained.", "shortest_distance_across_A": "The shortest distance between an atom of the substrate and one of the film.", "contact_potential_eV": "The film's work function less the substrate's, on the bare faces that join.", "standard_errors": "Rough allowances for tied endings, a field in a slab, charge in r²SCAN's bands or a semimetal's gap on the k-mesh. They aren't statistical, and leave out the method's own error."}, "search": ["the learned potential PET-MAD, with D3's dispersion, relaxed 32 placings, and has a work of separation of 2.23 J/m² for this one", "ZrIr₃ ends, before relaxing and in one cell of its face, in ZrIr₃, ZrIr₃ at 2.3 Å", "PtSe₂ ends, before relaxing and in one cell of its face, in Se, Pt at 1.3 Å, Se at 2.6 Å"], "other_endings": [], "bonding": "shortest distance across 2.43 Å (Se–Ir, the film's atom first); contacts within 1.17 times their covalent radii and 0.7 Å of both atoms' shortest: Se–Ir 11.1 per nm² at 2.43–2.60 Å, Se–Zr 3.7 per nm² at 2.72–2.73 Å", "structure": {"cell_A": [[0.0, 9.658, 0.0], [-8.364, -4.829, 0.0], [0.0, 0.0, 40.32]], "symbols": "Zr Ir Ir Ir Zr Ir Ir Ir Zr Ir Ir Ir Zr Ir Ir Ir Zr Ir Ir Ir Zr Ir Ir Ir Zr Ir Ir Ir Zr Ir Ir Ir Zr Ir Ir Ir Zr Ir Ir Ir Zr Ir Ir Ir Zr Ir Ir Ir Zr Ir Ir Ir Zr Ir Ir Ir Zr Ir Ir Ir Zr Ir Ir Ir Zr Ir Ir Ir Zr Ir Ir Ir Se Pt Se Se Pt Se Se Pt Se Se Pt Se Se Pt Se Se Pt Se Se Pt Se Se Pt Se Se Pt Se Se Pt Se Se Pt Se Se Pt Se Se Pt Se Se Pt Se Se Pt Se Se Pt Se Se Pt Se Se Pt Se Se Pt Se Se Pt Se Se Pt Se", "substrate_atoms": 72, "positions_from_the_learned_potential_A": [[-2.78, 1.61, 6.57], [-6.97, 4.02, 6.57], [-5.57, 1.61, 6.57], [-4.18, 4.02, 6.57], [-5.58, 3.22, 8.76], [-1.4, 0.81, 8.78], [-2.79, 3.21, 8.78], [-4.18, 0.81, 8.78], [-5.58, 0.0, 11.06], [-4.18, 2.41, 11.06], [-2.79, 0.0, 11.06], [-6.97, 2.41, 11.06], [-2.79, 1.61, 13.32], [-6.97, 4.02, 13.34], [-5.58, 1.61, 13.34], [-4.18, 4.02, 13.34], [-5.58, 3.22, 15.62], [-1.39, 0.81, 15.6], [-2.78, 3.22, 15.63], [-4.2, 0.81, 15.62], [-5.63, -0.0, 17.85], [-4.2, 2.36, 17.84], [-2.79, -0.01, 17.81], [-7.01, 2.45, 17.84], [-5.57, 6.44, 6.57], [-1.4, 4.02, 6.57], [-8.36, -3.22, 6.57], [-6.97, -0.81, 6.57], [-0.0, 3.22, 8.76], [-4.19, 5.64, 8.78], [-5.58, -1.62, 8.78], [-6.96, -4.02, 8.78], [-0.0, 0.0, 11.06], [-6.97, -2.41, 11.06], [-5.58, 4.83, 11.06], [-1.39, 2.41, 11.06], [-5.58, -3.22, 13.32], [-1.39, 4.02, 13.34], [-0.0, 1.61, 13.34], [-6.97, -0.8, 13.34], [-0.0, 3.22, 15.62], [-4.18, 5.62, 15.62], [-5.59, -1.61, 15.6], [-6.97, -4.02, 15.63], [-8.34, -4.78, 17.85], [-6.9, -2.43, 17.88], [-5.52, 4.84, 17.84], [-1.44, 2.36, 17.88], [-8.36, 1.61, 6.57], [-4.18, -0.81, 6.57], [-2.79, 6.44, 6.57], [-1.4, 8.85, 6.57], [-2.79, -1.61, 8.76], [-6.97, 0.81, 8.78], [-0.0, 8.04, 8.78], [-1.39, 5.64, 8.78], [-2.79, 4.83, 11.06], [-1.39, 7.24, 11.06], [-0.0, 4.83, 11.06], [-4.18, 7.24, 11.06], [-0.0, 6.44, 13.32], [-4.19, -0.8, 13.34], [-2.79, 6.43, 13.34], [-1.39, 8.85, 13.34], [-2.79, -1.61, 15.61], [-6.97, 0.8, 15.62], [-8.35, 3.23, 15.62], [-1.39, 5.62, 15.6], [-2.76, 4.79, 17.85], [-1.4, 7.25, 17.81], [-0.02, 4.89, 17.88], [-4.17, 7.24, 17.81], [-4.78, -0.93, 33.75], [-6.77, -0.24, 32.4], [-6.37, -2.3, 31.07], [-4.78, -0.92, 28.29], [-6.77, -0.23, 26.94], [-6.37, -2.3, 25.59], [-4.71, -0.88, 22.86], [-6.77, -0.21, 21.63], [-6.47, -2.26, 20.26], [-1.19, -0.24, 33.75], [-3.19, 0.45, 32.4], [-2.79, 8.04, 31.07], [-1.19, -0.23, 28.29], [-3.18, 0.46, 26.94], [-2.78, 8.05, 25.59], [-1.19, -0.32, 22.86], [-3.13, 0.46, 21.52], [-2.79, 8.05, 19.78], [-2.39, 5.97, 33.75], [-4.38, 6.66, 32.4], [-3.98, 4.59, 31.07], [-2.39, 5.98, 28.29], [-4.38, 6.67, 26.94], [-3.98, 4.6, 25.59], [-2.46, 6.01, 22.86], [-4.42, 6.71, 21.52], [-4.21, 4.66, 20.15], [-5.97, 5.28, 33.75], [-7.96, -3.69, 32.4], [-7.57, 3.9, 31.07], [-5.97, 5.29, 28.29], [-7.96, -3.68, 26.94], [-7.56, 3.91, 25.59], [-6.0, 5.27, 22.99], [-7.95, -3.7, 21.63], [-7.51, 3.68, 20.16], [-7.17, 1.83, 33.75], [-0.8, 7.35, 32.4], [-0.4, 5.28, 31.07], [-7.16, 1.84, 28.29], [-0.79, 7.36, 26.94], [-0.4, 5.29, 25.59], [-7.14, 1.81, 22.99], [-0.81, 7.29, 21.52], [-0.39, 5.19, 20.27], [-8.36, -1.62, 33.75], [-1.99, 3.9, 32.4], [-1.59, 1.83, 31.07], [-8.36, -1.61, 28.29], [-1.99, 3.91, 26.94], [-1.59, 1.84, 25.59], [-8.36, -1.62, 23.04], [-2.01, 3.9, 21.63], [-1.51, 1.89, 20.26], [-3.58, 2.52, 33.75], [-5.57, 3.21, 32.4], [-5.18, 1.14, 31.07], [-3.58, 2.53, 28.29], [-5.57, 3.22, 26.94], [-5.17, 1.15, 25.59], [-3.58, 2.56, 22.99], [-5.57, 3.21, 21.66], [-5.01, 1.3, 20.15]], "relaxed_positions_A": [[-2.78, 1.61, 6.57], [-6.97, 4.02, 6.57], [-5.57, 1.61, 6.57], [-4.18, 4.02, 6.57], [-5.58, 3.22, 8.76], [-1.4, 0.81, 8.78], [-2.79, 3.21, 8.78], [-4.18, 0.81, 8.78], [-5.58, 0.0, 11.06], [-4.18, 2.41, 11.06], [-2.79, 0.0, 11.06], [-6.97, 2.41, 11.06], [-2.79, 1.61, 13.32], [-6.96, 4.02, 13.34], [-5.57, 1.62, 13.35], [-4.18, 4.02, 13.35], [-5.57, 3.22, 15.66], [-1.38, 0.8, 15.6], [-2.79, 3.22, 15.63], [-4.2, 0.8, 15.62], [-5.63, -0.01, 17.81], [-4.17, 2.35, 17.88], [-2.79, -0.02, 17.81], [-7.02, 2.43, 17.88], [-5.57, 6.44, 6.57], [-1.4, 4.02, 6.57], [-8.36, -3.22, 6.57], [-6.97, -0.81, 6.57], [-0.0, 3.22, 8.76], [-4.19, 5.64, 8.78], [-5.58, -1.62, 8.78], [-6.96, -4.02, 8.78], [0.0, 0.0, 11.06], [-6.97, -2.41, 11.06], [-5.58, 4.83, 11.06], [-1.39, 2.41, 11.06], [-5.57, -3.22, 13.32], [-1.4, 4.02, 13.34], [0.0, 1.61, 13.35], [-6.97, -0.81, 13.35], [0.0, 3.22, 15.64], [-4.17, 5.61, 15.62], [-5.58, -1.61, 15.6], [-6.97, -4.03, 15.63], [-8.33, -4.78, 17.82], [-6.9, -2.41, 17.89], [-5.52, 4.87, 17.89], [-1.42, 2.35, 17.89], [-8.36, 1.61, 6.57], [-4.18, -0.81, 6.57], [-2.79, 6.44, 6.57], [-1.4, 8.85, 6.57], [-2.79, -1.61, 8.76], [-6.97, 0.81, 8.78], [-0.0, 8.04, 8.78], [-1.39, 5.64, 8.78], [-2.79, 4.83, 11.06], [-1.39, 7.24, 11.06], [0.0, 4.83, 11.06], [-4.18, 7.24, 11.06], [-0.0, 6.44, 13.32], [-4.18, -0.8, 13.34], [-2.79, 6.44, 13.34], [-1.39, 8.85, 13.34], [-2.78, -1.61, 15.61], [-6.96, 0.8, 15.62], [-8.35, 3.23, 15.62], [-1.39, 5.62, 15.6], [-2.75, 4.78, 17.81], [-1.41, 7.25, 17.83], [-0.03, 4.89, 17.88], [-4.16, 7.26, 17.81], [-4.78, -0.9, 33.76], [-6.77, -0.21, 32.4], [-6.37, -2.28, 31.07], [-4.78, -0.9, 28.3], [-6.77, -0.21, 26.94], [-6.37, -2.28, 25.59], [-4.7, -0.89, 22.85], [-6.78, -0.24, 21.65], [-6.46, -2.27, 20.28], [-1.2, -0.21, 33.76], [-3.19, 0.48, 32.4], [-2.79, 8.07, 31.07], [-1.19, -0.21, 28.3], [-3.18, 0.48, 26.94], [-2.79, 8.07, 25.59], [-1.21, -0.32, 22.85], [-3.15, 0.47, 21.51], [-2.79, 8.04, 19.84], [-2.39, 5.99, 33.76], [-4.38, 6.68, 32.4], [-3.98, 4.62, 31.07], [-2.39, 6.0, 28.3], [-4.38, 6.69, 26.94], [-3.98, 4.62, 25.59], [-2.46, 6.04, 22.85], [-4.41, 6.7, 21.51], [-4.21, 4.64, 20.11], [-5.98, 5.3, 33.76], [-7.97, -3.66, 32.4], [-7.57, 3.93, 31.07], [-5.97, 5.31, 28.3], [-7.96, -3.66, 26.94], [-7.57, 3.93, 25.59], [-5.97, 5.3, 22.96], [-7.96, -3.66, 21.67], [-7.48, 3.68, 20.11], [-7.17, 1.85, 33.76], [-0.8, 7.37, 32.4], [-0.4, 5.31, 31.07], [-7.17, 1.86, 28.3], [-0.79, 7.38, 26.94], [-0.4, 5.31, 25.59], [-7.17, 1.83, 22.95], [-0.81, 7.32, 21.5], [-0.38, 5.2, 20.26], [-8.37, -1.59, 33.76], [-1.99, 3.92, 32.4], [-1.59, 1.86, 31.07], [-8.36, -1.59, 28.3], [-1.99, 3.93, 26.94], [-1.59, 1.86, 25.59], [-8.38, -1.6, 23.03], [-1.99, 3.9, 21.64], [-1.52, 1.89, 20.27], [-3.59, 2.54, 33.76], [-5.58, 3.23, 32.4], [-5.18, 1.17, 31.07], [-3.58, 2.55, 28.3], [-5.57, 3.24, 26.94], [-5.18, 1.17, 25.59], [-3.57, 2.52, 22.95], [-5.57, 3.22, 21.66], [-5.02, 1.34, 20.1]], "largest_force_eV_per_A": 0.023}, "notes_on_the_results": {"warnings": ["PtSe₂ has few states at its Fermi level, which its faces, strain or doping can therefore move, and it's calculated without spin–orbit coupling. On this k-mesh its slab shows a gap of 0.51 eV, within which that level is unsure, and the standard errors allow half of it.", "The calculated cell of PtSe₂ differs in shape from its measured one by over 5%, so the fit and the strains may not be the real crystal's."]}, "run_times": ["structure search with the learned potential PET-MAD and D3 (135 atoms): 174 s on 16 vCPUs (Intel Xeon).", "r²SCAN+rVV10 relaxation of a slab in our DFT code, 3 runs (63 to 135 atoms): 54 to 426 s each on 16 vCPUs (AMD EPYC, Intel Xeon).", "r²SCAN+rVV10 single point of a slab in our DFT code (135 atoms): 590 s on 60 vCPUs (Intel Xeon).", "r²SCAN+rVV10 single point of a slab in our DFT code, 2 runs (63 to 72 atoms): 131 to 201 s each on 16 vCPUs (AMD EPYC)."]}